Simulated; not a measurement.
{"series": "Ions by the loss of CO from Ir(CO)3X, in the gas", "what_changes": "the ligand X", "about": "These values are gathered from the members' own records, and the series may have further members that aren't given here. A pair of members is compared in the methods that have both. The methods disagree on it if two put it in opposite orders, each by more than any stated margin, and it's otherwise too close to tell if one is within that margin. Signs are counted likewise. A percentage is null where the mean size is within the margin. Agreement between methods doesn't show that they're right.", "quantities": [{"quantity": "the threshold at 0 K of dissociative ionisation, in eV", "methods_and_checks": ["A threshold is the least energy that an electron has to bring for the parts at rest, with no barrier or resonance calculated, and a negative one means that the step gives out energy. Single points in PySCF, in a triple-zeta basis with diffuse functions (quadruple zeta for CCSD(T)), on ωB97X-D3(BJ) structures, with a shared spin–orbit shift and, unless the value is vertical, zero-point energy. A member may never have been made. Each ion has the lowest form that any start reached. Other isomers weren't searched for, and may lie lower. The check that follows covers only the members that are marked as within it. On 16 measured thresholds of dissociative ionisation (of halomethanes, three hydrides and three carbonyls), ωB97M-V is off by a mean of 0.25 eV (2.1%), which passes the limit of 3% that was set beforehand, as do its trends."], "members": [{"member": "e⁻ + Ir(allyl)(CO)3 → Ir(allyl)(CO)2⁺ + CO + 2 e⁻ (X = allyl, allyl)", "note": "ωB97M-V lies 0.42 eV outside the other functionals' range for this value, so the main value is unsure. In smaller compounds of transition metals where it did so, CCSD(T) usually lay towards the others.", "ωB97M-V": 8.58, "PBE0-D3(BJ)": 9.0, "r²SCAN-D4": 9.2, "B2GP-PLYP-D3(BJ)": 9.17}, {"member": "e⁻ + IrH(CO)3 → IrH(CO)2⁺ + CO + 2 e⁻ (X = H)", "ωB97M-V": 9.86, "PBE0-D3(BJ)": 10.3, "r²SCAN-D4": 10.51, "B2GP-PLYP-D3(BJ)": 10.38, "CCSD(T)": 10.07}, {"member": "e⁻ + IrMe(CO)3 → IrMe(CO)2⁺ + CO + 2 e⁻ (X = Me)", "ωB97M-V": 9.7, "PBE0-D3(BJ)": 10.1, "r²SCAN-D4": 10.28, "B2GP-PLYP-D3(BJ)": 10.19, "CCSD(T)": 9.92}, {"member": "e⁻ + Ir(SiH3)(CO)3 → Ir(SiH3)(CO)2⁺ + CO + 2 e⁻ (X = SiH3, silyl)", "ωB97M-V": 9.52, "PBE0-D3(BJ)": 9.93, "r²SCAN-D4": 10.08, "B2GP-PLYP-D3(BJ)": 9.94, "CCSD(T)": 9.69}, {"member": "e⁻ + IrF(CO)3 → IrF(CO)2⁺ + CO + 2 e⁻ (X = F)", "ωB97M-V": 10.8, "PBE0-D3(BJ)": 11.09, "r²SCAN-D4": 11.2, "B2GP-PLYP-D3(BJ)": 11.3, "CCSD(T)": 11.05}, {"member": "e⁻ + IrCl(CO)3 → IrCl(CO)2⁺ + CO + 2 e⁻ (X = Cl)", "ωB97M-V": 10.72, "PBE0-D3(BJ)": 10.97, "r²SCAN-D4": 10.99, "B2GP-PLYP-D3(BJ)": 11.19, "CCSD(T)": 10.93}, {"member": "e⁻ + IrBr(CO)3 → IrBr(CO)2⁺ + CO + 2 e⁻ (X = Br)", "ωB97M-V": 10.65, "PBE0-D3(BJ)": 10.86, "r²SCAN-D4": 10.87, "B2GP-PLYP-D3(BJ)": 11.05, "CCSD(T)": 10.81}, {"member": "e⁻ + IrI(CO)3 → IrI(CO)2⁺ + CO + 2 e⁻ (X = I)", "ωB97M-V": 10.48, "PBE0-D3(BJ)": 10.63, "r²SCAN-D4": 10.62, "B2GP-PLYP-D3(BJ)": 10.74, "CCSD(T)": 10.52}], "agreement": {"margin": 0.05, "all methods": {"on_each_member's_sign": {"agree": 8, "disagree": 0}, "on_each_pair's_order": {"agree": 28, "disagree": 0}}, "PBE0-D3(BJ) against ωB97M-V": {"on_each_member's_sign": {"agree": 8, "disagree": 0}, "on_each_pair's_order": {"agree": 28, "disagree": 0}, "mean_difference": 0.321, "mean_absolute_difference_as_percent_of_the_mean_size": 3.2, "mean_absolute_difference_in_changes_between_members_as_percent_of_their_mean_size": 14.7}, "r²SCAN-D4 against ωB97M-V": {"on_each_member's_sign": {"agree": 8, "disagree": 0}, "on_each_pair's_order": {"agree": 28, "disagree": 0}, "mean_difference": 0.43, "mean_absolute_difference_as_percent_of_the_mean_size": 4.3, "mean_absolute_difference_in_changes_between_members_as_percent_of_their_mean_size": 26.6}, "B2GP-PLYP-D3(BJ) against ωB97M-V": {"on_each_member's_sign": {"agree": 8, "disagree": 0}, "on_each_pair's_order": {"agree": 28, "disagree": 0}, "mean_difference": 0.456, "mean_absolute_difference_as_percent_of_the_mean_size": 4.5, "mean_absolute_difference_in_changes_between_members_as_percent_of_their_mean_size": 12.7}, "CCSD(T) against ωB97M-V": {"on_each_member's_sign": {"agree": 7, "disagree": 0}, "on_each_pair's_order": {"agree": 21, "disagree": 0}, "mean_difference": 0.18, "mean_absolute_difference_as_percent_of_the_mean_size": 1.8, "mean_absolute_difference_in_changes_between_members_as_percent_of_their_mean_size": 11.8}}}, {"quantity": "the threshold at 0 K of dissociative attachment, with the electron on what remains, in eV", "methods_and_checks": ["A threshold is the least energy that an electron has to bring for the parts at rest, with no barrier or resonance calculated, and a negative one means that the step gives out energy. Single points in PySCF, in a triple-zeta basis with diffuse functions (quadruple zeta for CCSD(T)), on ωB97X-D3(BJ) structures, with a shared spin–orbit shift and, unless the value is vertical, zero-point energy. A member may never have been made. Each ion has the lowest form that any start reached. Other isomers weren't searched for, and may lie lower. Thresholds of attachment aren't checked against measurements."], "members": [{"member": "e⁻ + Ir(allyl)(CO)3 → Ir(allyl)(CO)2⁻ + CO (X = allyl, allyl)", "ωB97M-V": 0.2, "PBE0-D3(BJ)": 0.26, "r²SCAN-D4": 0.23, "B2GP-PLYP-D3(BJ)": 0.31}, {"member": "e⁻ + IrH(CO)3 → IrH(CO)2⁻ + CO (X = H)", "ωB97M-V": 0.35, "PBE0-D3(BJ)": 0.41, "r²SCAN-D4": 0.32, "B2GP-PLYP-D3(BJ)": 0.28, "CCSD(T)": 0.19}, {"member": "e⁻ + IrMe(CO)3 → IrMe(CO)2⁻ + CO (X = Me)", "ωB97M-V": 0.25, "PBE0-D3(BJ)": 0.31, "r²SCAN-D4": 0.23, "B2GP-PLYP-D3(BJ)": 0.18, "CCSD(T)": 0.1}, {"member": "e⁻ + Ir(SiH3)(CO)3 → Ir(SiH3)(CO)2⁻ + CO (X = SiH3, silyl)", "ωB97M-V": -0.1, "PBE0-D3(BJ)": -0.04, "r²SCAN-D4": -0.14, "B2GP-PLYP-D3(BJ)": -0.1, "CCSD(T)": -0.21}, {"member": "e⁻ + IrF(CO)3 → IrF(CO)2⁻ + CO (X = F)", "ωB97M-V": -0.39, "PBE0-D3(BJ)": -0.37, "r²SCAN-D4": -0.45, "B2GP-PLYP-D3(BJ)": -0.52, "CCSD(T)": -0.52}, {"member": "e⁻ + IrCl(CO)3 → IrCl(CO)2⁻ + CO (X = Cl)", "ωB97M-V": -0.56, "PBE0-D3(BJ)": -0.51, "r²SCAN-D4": -0.6, "B2GP-PLYP-D3(BJ)": -0.65, "CCSD(T)": -0.67}, {"member": "e⁻ + IrBr(CO)3 → IrBr(CO)2⁻ + CO (X = Br)", "ωB97M-V": -0.59, "PBE0-D3(BJ)": -0.52, "r²SCAN-D4": -0.6, "B2GP-PLYP-D3(BJ)": -0.65, "CCSD(T)": -0.7}, {"member": "e⁻ + IrI(CO)3 → IrI(CO)2⁻ + CO (X = I)", "ωB97M-V": -0.63, "PBE0-D3(BJ)": -0.54, "r²SCAN-D4": -0.62, "B2GP-PLYP-D3(BJ)": -0.65, "CCSD(T)": -0.73}], "agreement": {"margin": 0.05, "all methods": {"on_each_member's_sign": {"agree": 7, "disagree": 0, "too_close_to_tell": 1}, "on_each_pair's_order": {"agree": 23, "disagree": 0, "too_close_to_tell": 5}}, "PBE0-D3(BJ) against ωB97M-V": {"on_each_member's_sign": {"agree": 7, "disagree": 0, "too_close_to_tell": 1}, "on_each_pair's_order": {"agree": 24, "disagree": 0, "too_close_to_tell": 4}, "mean_difference": 0.0587, "mean_absolute_difference_as_percent_of_the_mean_size": 15.3, "mean_absolute_difference_in_changes_between_members_as_percent_of_their_mean_size": 4.3}, "r²SCAN-D4 against ωB97M-V": {"on_each_member's_sign": {"agree": 8, "disagree": 0}, "on_each_pair's_order": {"agree": 24, "disagree": 0, "too_close_to_tell": 4}, "mean_difference": -0.02, "mean_absolute_difference_as_percent_of_the_mean_size": 7.8, "mean_absolute_difference_in_changes_between_members_as_percent_of_their_mean_size": 7.2}, "B2GP-PLYP-D3(BJ) against ωB97M-V": {"on_each_member's_sign": {"agree": 8, "disagree": 0}, "on_each_pair's_order": {"agree": 23, "disagree": 0, "too_close_to_tell": 5}, "mean_difference": -0.0413, "mean_absolute_difference_as_percent_of_the_mean_size": 17.9, "mean_absolute_difference_in_changes_between_members_as_percent_of_their_mean_size": 16.8}, "CCSD(T) against ωB97M-V": {"on_each_member's_sign": {"agree": 7, "disagree": 0}, "on_each_pair's_order": {"agree": 19, "disagree": 0, "too_close_to_tell": 2}, "mean_difference": -0.124, "mean_absolute_difference_as_percent_of_the_mean_size": 30.3, "mean_absolute_difference_in_changes_between_members_as_percent_of_their_mean_size": 5.5}}}]}